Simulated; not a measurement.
{"material": "amorphous SiO₂/largely crystalline HfO₂ with an oxide layer of 75% Ti and 25% Be", "family": "dipole layers between amorphous silica and largely crystalline hafnia", "design": {"dopant": "Ti", "codopant": "Be", "share": 25}, "added_cations_1e14_per_cm2": {"Be": 1.81, "Ti": 5.44}, "method": "Learned potentials made this structure. NEP89 quenched the two films, and PET-MAD relaxed them, and then, with every mass set to 25 u, melted the middle of the stack at 5000 K, held it at 3200 K for 4.5 ps, cooled it to 1400 K in 9 ps and then to 100 K, and relaxed it. r²SCAN at 500 eV (PAW, Γ point, dipole correction) then relaxed it for up to 12 steps, towards 0.12 eV/Å. Atoms tagged 0 stayed where the potentials put them, and those tagged 2 moved as one body. The undoped stacks' and crystalline oxides' values were calculated beforehand in the DFT code, with the same PAW files. A threshold shift is the vacuum step of a blank, which is the same stack with a layer of HfO₂, less this stack's.", "check_against_measurements": "This method missed its check: for six elements, differences between mean shifts were 0.32 V off, where 0.25 was allowed and predicting no change gives 0.44. That supports a large change's direction, and not its size. The other quantities are unchecked. No measured shift was compared for Be. Measured with Ti alone, in other stacks: about +0.25 V for 1 nm of its oxide (Maeng et al., Applied Physics Letters 96, 082905, 2010).", "limits": "There is no silicon channel, gate metal or fixed charge, and the layer was put at the interface by hand. The potentials have no explicit long-range electrostatics. PET-MAD's energies favour large dipoles more than r²SCAN's do, so it probably exaggerates differences between layers. The slab's free faces can set its gap. The melt's height is fixed by an assumed volume for each oxide, which the added thickness mostly repeats.", "note": "This is one small glass. Its step scatters from glass to glass by 0.6 to 1.2 V, depending on the layer, so only the mean of many is a prediction. A state's shares are as the DFT code divides it among the atoms, and another division would give other shares.", "zero_of_the_shifts": "The blank only adds HfO₂ to HfO₂, which should shift nothing, yet its vacuum step lies 0.26 ± 0.05 V from that of the stack with no layer, for an unknown cause. So the zero of these shifts is unsure by about that much, and those from the blank were mostly more negative than the measured ones. This layer's mean shift is negative from the blank and positive from the stack with no layer, so the calculation doesn't show which way it moves a threshold.", "threshold_shift_of_all_cells_V": {"mean": -0.066, "standard_error": 0.066, "cells": 126, "mean_from_the_stack_with_no_layer": 0.199}, "left_out_of_the_mean_because": "the gap was under 0.2 eV", "r2SCAN": {"vacuum_step_hafnia_less_silica_eV": -1.077, "slab_gap_eV": 0.012, "highest_filled_state_shares": {"O": 0.53, "Si": 0.46, "Hf": 0.01, "Ti": 0.0, "Be": 0.0}, "lowest_empty_state_shares": {"O": 0.89, "Si": 0.06, "Hf": 0.02, "Ti": 0.04, "Be": 0.0}, "threshold_shift_V": -0.583, "largest_force_left_eV_per_angstrom": 0.1, "dopants": {"Be": {"effective_coordination_number": 2.96, "oxygen_bond_angstrom": 1.541, "share_of_its_oxygens_on_Si": 0.5, "share_of_its_oxygens_on_Hf": 0.5}, "Ti": {"effective_coordination_number": 4.34, "oxygen_bond_angstrom": 1.872, "share_of_its_oxygens_on_Si": 0.44, "share_of_its_oxygens_on_Hf": 0.67}}, "Si_O_Si_bridges": 39, "oxygens_on_one_Si": 17, "O_O_bonds": 0}, "structure_from_the_learned_potentials": {"cell_angstrom": [10.5, 10.5, 29.0], "elements": "O O O O O O Si O O O O Si O Si O O O O O O Si Si O O O Si O O Si Si O O Si O O O Si Si O O O Si O Si O Si O O O O O Si Si Si O O Si Si O Si O Si O Si O O O Si O O O Si O Hf Hf O O Hf O Hf Hf O O Hf O O Hf O O O O O Hf Hf Hf O O O O O O Hf O Hf O O O Hf O Hf O Hf Hf Hf O O Hf O O O O O O Hf O O O O O O O O Hf O O O Hf Hf O O Hf Hf O O Ti Ti O O O O Be O Ti O O O Ti O O O Ti Ti O O Be O", "tags": "0111001010010010101010111001010000101100101101000110011100100100110111011222112211222222211111112221222212221112211111212111122211211221212221111111111111111111111111", "positions_angstrom": [[5.513, 0.102, 5.68], [9.538, 0.609, 9.811], [0.046, 6.489, 12.237], [6.235, 7.015, 10.395], [1.048, 9.253, 6.444], [4.401, 6.578, 8.569], [4.355, 3.551, 9.844], [0.268, 1.223, 5.639], [1.754, 8.675, 16.298], [9.171, 1.807, 7.626], [7.974, 6.078, 5.511], [6.479, 0.135, 11.76], [6.774, 4.021, 6.49], [9.333, 6.546, 8.253], [7.947, 0.776, 12.097], [2.059, 8.61, 8.758], [1.818, 9.83, 11.091], [5.366, 3.629, 8.571], [9.33, 6.4, 9.876], [2.837, 3.448, 9.131], [5.1, 7.704, 9.486], [8.251, 4.642, 6.29], [6.108, 3.276, 16.178], [8.146, 7.11, 12.192], [2.032, 1.959, 11.186], [6.03, 10.327, 8.695], [4.247, 4.987, 6.527], [6.355, 0.332, 10.154], [10.263, 1.562, 8.778], [2.463, 8.578, 10.33], [8.074, 7.434, 7.698], [4.642, 2.486, 6.272], [9.298, 1.867, 6.005], [9.106, 3.44, 5.568], [9.001, 2.714, 16.832], [2.879, 0.58, 6.18], [4.626, 9.922, 16.421], [1.572, 5.994, 11.925], [4.71, 0.629, 8.154], [7.489, 8.835, 5.584], [5.163, 0.688, 12.492], [4.408, 0.924, 6.564], [2.109, 7.128, 10.921], [8.461, 4.317, 13.618], [7.22, 0.104, 7.641], [5.627, 4.339, 14.98], [5.75, 8.758, 8.457], [9.016, 5.047, 7.679], [2.831, 7.26, 6.623], [10.406, 0.882, 12.242], [1.391, 3.187, 13.935], [1.318, 0.357, 6.56], [1.547, 7.996, 7.35], [1.641, 3.236, 10.258], [10.448, 1.004, 15.091], [1.464, 4.598, 11.1], [7.268, 7.373, 6.265], [4.265, 6.544, 6.947], [5.129, 5.864, 15.478], [5.257, 3.793, 6.958], [1.049, 0.831, 8.097], [6.564, 7.46, 11.926], [5.643, 7.14, 6.304], [7.098, 10.354, 6.029], [3.489, 0.294, 15.521], [4.091, 8.598, 10.385], [0.276, 7.023, 7.633], [1.499, 0.655, 12.012], [2.362, 5.815, 13.298], [0.265, 2.948, 9.46], [8.124, 0.929, 5.367], [9.186, 6.077, 11.465], [9.429, 8.036, 16.36], [0.403, 1.892, 23.202], [0.404, 7.147, 23.2], [5.656, 3.046, 23.624], [4.282, 3.69, 14.352], [1.512, 0.14, 15.97], [9.158, 8.297, 23.625], [9.155, 9.732, 22.096], [2.312, 3.5, 18.158], [2.884, 7.086, 18.351], [2.149, 8.295, 23.626], [7.403, 7.149, 23.205], [7.403, 0.643, 21.616], [3.903, 0.643, 21.614], [2.154, 4.481, 22.103], [5.654, 8.296, 23.633], [9.154, 5.855, 23.574], [5.878, 4.506, 20.043], [6.547, 5.458, 17.769], [6.973, 2.211, 18.543], [4.712, 6.602, 17.65], [0.42, 0.722, 19.543], [7.57, 0.586, 19.485], [7.075, 7.74, 14.79], [7.407, 3.369, 21.809], [3.904, 5.894, 21.618], [0.407, 5.886, 21.621], [0.361, 7.634, 18.743], [0.405, 3.36, 21.811], [3.903, 7.145, 23.205], [5.651, 0.605, 23.57], [2.153, 9.73, 22.095], [1.985, 1.916, 19.521], [0.404, 8.61, 21.802], [2.156, 5.853, 23.575], [5.655, 4.486, 22.099], [9.456, 9.299, 13.762], [5.637, 3.67, 18.265], [9.049, 5.044, 19.959], [5.653, 9.734, 22.101], [9.158, 4.484, 22.102], [7.129, 6.209, 19.548], [5.682, 10.356, 19.94], [1.993, 4.66, 19.891], [0.153, 3.08, 15.598], [5.433, 9.7, 14.864], [2.152, 3.042, 23.632], [4.666, 8.226, 16.449], [3.904, 3.368, 21.814], [4.121, 2.334, 18.519], [0.223, 4.128, 18.1], [3.807, 0.592, 19.446], [3.928, 4.697, 17.736], [9.153, 0.602, 23.569], [3.905, 8.617, 21.816], [0.403, 0.636, 21.617], [5.534, 7.31, 19.286], [9.23, 9.92, 20.003], [7.403, 5.895, 21.621], [8.7, 4.615, 11.98], [7.32, 1.491, 16.512], [9.154, 3.044, 23.628], [5.652, 5.854, 23.573], [8.256, 7.672, 18.815], [7.404, 1.899, 23.198], [0.34, 5.715, 19.45], [7.403, 8.617, 21.814], [2.152, 0.6, 23.567], [3.903, 1.895, 23.199], [8.938, 7.526, 14.549], [2.14, 9.823, 19.946], [7.642, 0.719, 14.769], [9.329, 8.78, 17.974], [9.131, 0.548, 13.811], [9.155, 2.936, 14.054], [3.485, 9.942, 17.809], [9.2, 5.487, 14.491], [5.698, 0.414, 17.093], [9.24, 0.796, 11.226], [6.55, 9.054, 12.064], [4.054, 10.248, 13.685], [9.4, 1.997, 19.374], [5.574, 6.739, 12.926], [0.475, 10.156, 17.818], [2.574, 4.36, 14.441], [2.215, 0.397, 13.433], [3.822, 8.523, 13.485], [6.86, 4.352, 13.92], [1.965, 8.56, 18.094], [5.268, 7.696, 14.538], [8.201, 10.394, 17.668], [1.51, 2.013, 16.827], [9.532, 3.076, 18.257], [1.782, 4.448, 16.094]]}, "structure_after_r2SCAN": {"cell_angstrom": [10.5, 10.5, 29.0], "elements": "O O O O O O Si O O O O Si O Si O O O O O O Si Si O O O Si O O Si Si O O Si O O O Si Si O O O Si O Si O Si O O O O O Si Si Si O O Si Si O Si O Si O Si O O O Si O O O Si O Hf Hf O O Hf O Hf Hf O O Hf O O Hf O O O O O Hf Hf Hf O O O O O O Hf O Hf O O O Hf O Hf O Hf Hf Hf O O Hf O O O O O O Hf O O O O O O O O Hf O O O Hf Hf O O Hf Hf O O Ti Ti O O O O Be O Ti O O O Ti O O O Ti Ti O O Be O", "tags": "0111001010010010101010111001010000101100101101000110011100100100110111011222112211222222211111112221222212221112211111212111122211211221212221111111111111111111111111", "positions_angstrom": [[5.513, 0.102, 5.68], [9.571, 0.651, 9.863], [0.073, 6.488, 12.221], [6.168, 7.0, 10.459], [1.048, 9.253, 6.444], [4.401, 6.578, 8.569], [4.339, 3.161, 9.709], [0.268, 1.223, 5.639], [1.77, 8.651, 16.579], [9.171, 1.807, 7.626], [7.974, 6.078, 5.511], [6.552, 0.135, 11.779], [6.774, 4.021, 6.49], [9.333, 6.546, 8.253], [8.032, 0.711, 12.162], [2.059, 8.61, 8.758], [1.747, 9.787, 11.05], [5.366, 3.629, 8.571], [9.318, 6.383, 9.883], [2.837, 3.448, 9.131], [5.09, 7.708, 9.495], [8.251, 4.642, 6.29], [6.203, 3.307, 16.316], [8.152, 7.12, 12.196], [2.033, 1.94, 11.066], [6.03, 10.327, 8.695], [4.247, 4.987, 6.527], [6.355, 0.34, 10.171], [10.263, 1.562, 8.778], [2.462, 8.557, 10.317], [8.074, 7.434, 7.698], [4.642, 2.486, 6.272], [9.298, 1.867, 6.005], [9.106, 3.44, 5.568], [9.126, 2.698, 16.935], [2.879, 0.58, 6.18], [4.582, 9.929, 16.538], [1.588, 5.983, 11.928], [4.71, 0.629, 8.154], [7.489, 8.835, 5.584], [5.313, 0.758, 12.591], [4.408, 0.924, 6.564], [2.164, 7.106, 10.934], [8.541, 4.351, 13.692], [7.22, 0.104, 7.641], [5.721, 4.346, 15.106], [5.75, 8.758, 8.457], [9.016, 5.047, 7.679], [2.831, 7.26, 6.623], [10.489, 0.878, 12.297], [1.517, 3.124, 13.992], [1.318, 0.357, 6.56], [1.547, 7.996, 7.35], [1.597, 3.252, 10.227], [10.637, 0.934, 15.149], [1.495, 4.586, 11.096], [7.268, 7.373, 6.265], [4.265, 6.544, 6.947], [5.249, 5.881, 15.615], [5.257, 3.793, 6.958], [1.049, 0.831, 8.097], [6.572, 7.463, 11.966], [5.643, 7.14, 6.304], [7.098, 10.354, 6.029], [3.433, 0.237, 15.589], [4.086, 8.631, 10.378], [0.276, 7.023, 7.633], [1.552, 0.643, 11.93], [2.39, 5.785, 13.294], [0.248, 2.991, 9.406], [8.124, 0.929, 5.367], [9.192, 6.089, 11.484], [9.465, 8.126, 16.54], [0.409, 1.918, 23.411], [0.41, 7.173, 23.41], [5.662, 3.071, 23.833], [4.364, 3.72, 14.484], [1.526, 0.137, 16.318], [9.163, 8.322, 23.834], [9.16, 9.758, 22.306], [2.34, 3.521, 18.373], [2.951, 7.126, 18.625], [2.155, 8.32, 23.836], [7.409, 7.174, 23.414], [7.409, 0.668, 21.825], [3.909, 0.668, 21.823], [2.16, 4.507, 22.313], [5.66, 8.322, 23.842], [9.16, 5.88, 23.783], [5.894, 4.485, 20.217], [6.574, 5.478, 17.949], [6.991, 2.207, 18.647], [4.74, 6.63, 17.838], [0.42, 0.768, 19.779], [7.583, 0.636, 19.686], [7.171, 7.783, 14.928], [7.413, 3.395, 22.018], [3.91, 5.92, 21.828], [0.413, 5.911, 21.83], [0.364, 7.633, 18.946], [0.411, 3.385, 22.02], [3.909, 7.171, 23.414], [5.657, 0.63, 23.78], [2.159, 9.756, 22.304], [2.015, 1.937, 19.72], [0.41, 8.635, 22.011], [2.162, 5.878, 23.784], [5.661, 4.511, 22.308], [9.576, 9.249, 13.814], [5.658, 3.686, 18.41], [9.057, 5.062, 20.158], [5.659, 9.759, 22.31], [9.163, 4.509, 22.312], [7.165, 6.183, 19.747], [5.688, 10.425, 20.094], [2.026, 4.688, 20.093], [0.266, 3.04, 15.637], [5.484, 9.741, 15.015], [2.158, 3.067, 23.841], [4.689, 8.245, 16.603], [3.91, 3.394, 22.024], [4.15, 2.34, 18.674], [0.281, 4.168, 18.312], [3.798, 0.629, 19.646], [3.939, 4.726, 17.884], [9.159, 0.628, 23.778], [3.911, 8.642, 22.025], [0.409, 0.661, 21.826], [5.557, 7.303, 19.496], [9.235, 9.955, 20.195], [7.409, 5.921, 21.83], [8.734, 4.629, 12.051], [7.425, 1.519, 16.645], [9.16, 3.07, 23.838], [5.658, 5.88, 23.782], [8.253, 7.684, 19.014], [7.41, 1.924, 23.407], [0.351, 5.726, 19.675], [7.409, 8.642, 22.023], [2.158, 0.626, 23.776], [3.909, 1.92, 23.409], [9.042, 7.559, 14.737], [2.159, 9.838, 20.133], [7.825, 0.698, 14.925], [9.314, 8.82, 18.196], [9.26, 0.496, 13.893], [9.257, 2.977, 14.142], [3.478, 10.046, 17.933], [9.267, 5.554, 14.536], [5.702, 0.46, 17.08], [9.314, 0.775, 11.294], [6.542, 9.058, 12.075], [4.125, 10.392, 13.751], [9.428, 2.04, 19.509], [5.638, 6.77, 13.051], [0.461, 10.178, 18.07], [2.631, 4.367, 14.492], [2.443, 0.466, 13.24], [3.982, 8.626, 13.674], [6.946, 4.364, 14.037], [1.966, 8.546, 18.382], [5.406, 7.648, 14.694], [8.172, 10.409, 17.861], [1.545, 2.047, 17.029], [9.617, 3.091, 18.369], [1.753, 4.468, 16.103]]}, "run_times": ["melt and quench of 2 cells with the learned potential PET-MAD, 64 runs (166 atoms): 2,324 to 5,666 s each on 4 vCPUs (AMD EPYC, Intel Xeon).", "r²SCAN relaxation, 128 runs (166 atoms): 115 to 806 s each on 16 vCPUs (AMD EPYC, Intel Xeon).", "HSE06 single point, 4 runs (166 atoms): 637 to 804 s each on 16 vCPUs (AMD EPYC, Intel Xeon)."]}